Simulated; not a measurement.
{"formula": "Sc2TiO5", "space_group": "Cmc2_1", "property": "spontaneous polarisation and its reversal", "method": {"name": "r²SCAN, by the Berry phase along a path from a relaxed non-polar structure, at 0 K", "program": "The DFT code, with our own scripts for that structure, the path, the branch and the barrier", "known_error": "In our tests on 22 ferroelectric phases, the polarisation at 0 K was typically 28% from the one measured at finite temperature and usually too high, by half or more in all five with barriers under 5 meV per atom. At worst it was 6.6 times the measured one in SrBi₂Ta₂O₉ and 3.5 times in Sn₂P₂S₆, or 1.9 and 2.3 times other published values, which we took up only after seeing those misses. No measurement tests the barrier or the field."}, "notes": ["The polarisation is the change from the reference, a non-polar structure halfway to the reversed crystal, on the one branch that the Berry phase follows over 7 points of a path from there to the crystal, which are interpolated and not relaxed. It is the charge that this route carries, and one that moves other atoms, or turns whole molecules, can give another size or the opposite sign.", "The reference was relaxed with its symmetry held, and is given with its own axes, origin and order of sites.", "The ideal field comes from the path's steepest slope of the energy against the polarisation, with the whole crystal turning over at once. Real crystals switch at far lower fields, by moving the walls between domains, if they don't break down first.", "The remaining notes are on the crystal's structure and ground state.", "In a wide-gap oxide of Ti, V, Nb, Ta, Mo or W, the gap in r²SCAN is typically 0 to 15% below the measured edge of absorption, by our tests."], "caution": "Some of these results are doubtful; see the notes after them.", "values": {"spontaneous_polarisation_μC_per_cm2": 46.3, "switching_barrier_upper_bound_meV_per_atom": 87.5, "polar_well_depth_upper_bound_meV_per_atom": 7.5, "ideal_switching_field_upper_bound_MV_per_cm": 124, "its_components_along_the_axes_μC_per_cm2": {"c": 46.3}, "quanta_between_branches_μC_per_cm2": {"c": 82.2}, "shifts_along_the_polarisation_Å": {"Sc1": 0.73, "Sc2": 0.14, "Ti": 0.09, "O1": -0.63, "O2": -0.3, "O3": 0.25, "O4": 0.49, "O5": 0.19}, "reference_band_gap_eV": 3.62, "reference_energy_above_the_crystal_meV_per_atom": 7.5, "reference_structure": {"space_group": "Cmcm", "cell": {"a": 3.872, "b": 10.256, "c": 10.062}, "sites": [["Sc", "8f", 0, 0.142, 0.0649], ["Ti", "4c", 0, 0.8221, 0.25], ["O", "4c", 0, 0.2633, 0.25], ["O", "8f", 0, 0.0488, 0.6205], ["O", "8f", 0, 0.2993, 0.5838]]}}, "structure": {"cell": {"a": 3.844, "b": 10.14, "c": 10.242}, "sites": [["Sc", "4a", 0, 0.1372, 0], ["Sc", "4a", 0, 0.1943, 0.3129], ["Ti", "4a", 0, 0.1331, 0.6226], ["O", "4a", 0, 0.0371, 0.1824], ["O", "4a", 0, 0.0539, 0.455], ["O", "4a", 0, 0.2289, 0.8049], ["O", "4a", 0, 0.3008, 0.4957], ["O", "4a", 0, 0.3148, 0.1332]], "relaxed_in": "r²SCAN", "starting_structure": "a calculated one from the Materials Project"}, "ground_state": {"method": "r²SCAN", "program": "dft", "energy_above_hull_meV_per_atom": 0, "magnetic_order": "none"}, "notes_on_the_results": {"notes": ["The shifts of the crystal's sites run from the reference to the crystal, and are measured from the mean of the O atoms. The largest shift in any direction is 1.07 Å, of O.", "The path has a hump, 44% of the way from the crystal to the reference. It may be far smaller or absent on a better path, and another route could be easier. Without the hump, the barrier would be the reference's own height.", "The path has a gap at every point that was calculated.", "Another reference, in space group Cmcm, lies 101 meV per atom above the crystal. Its unrelaxed path's barrier is 101 meV per atom. By that route the polarisation would be 35.9 μC/cm² along −c, since other atoms end in other places, and so more or less charge is carried across the crystal."]}, "run_times": {"this_property": ["The learned potential PET-OMat, screening of polarisation-switching paths (16 atoms, 2 paths): 14 s on 4 vCPUs (AMD EPYC).", "r²SCAN relaxation, 2 runs (16 atoms, 48 k-points): 94 s (11 steps) and 1.9 min (12 steps) on 4 vCPUs (Intel Xeon).", "r²SCAN single point, 2 runs (16 atoms, 192 k-points): 25 s each on 4 vCPUs (Intel Xeon).", "r²SCAN single point with band energies, 2 runs (16 atoms, 48 k-points, bands at 83 k-points): 4 to 9 s each on 16 vCPUs.", "r²SCAN single point with band energies, 3 runs (16 atoms, 48 k-points): from 15 s (bands at 21 k-points) to 29 s (bands at 27 k-points) on 4 vCPUs (Intel Xeon), summing to 59 s.", "r²SCAN single point with Berry-phase polarisation, 13 runs (16 atoms, 147 k-points): 79 s to 2.0 min each on 4 vCPUs (Intel Xeon), summing to 24 min.", "Together these used 2.0 vCPU-hours."]}}